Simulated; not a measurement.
{"formula": "IrPt7", "space_group": "Fm-3m", "property": "plasma frequency and Fermi velocity", "method": {"name": "r²SCAN", "program": "The DFT code and BoltzTraP2 26.3.1", "known_error": "In our tests on 28 metals, its plasma frequencies missed the measured ones by 13% in the median and were mostly too high, most of all in the magnets Fe and FeSn, at 1.7 and 2.6 times the measured."}, "notes": ["BoltzTraP2 interpolated the bands from 7140 irreducible k-points. The sums over the Fermi surface are at 300 K, without spin–orbit coupling. The plasma frequency is Drude's, unscreened. All electrons are taken to have one mean free path λ, which isn't calculated. Correlations that make electrons heavier are left out."], "structure": {"cell": {"a": 7.854}, "sites": [["Ir", "4a", 0, 0, 0], ["Pt", "4b", 0.5, 0.5, 0.5], ["Pt", "24d", 0, 0.25, 0.25]], "relaxed_in": "r²SCAN", "starting_structure": "a calculated one from the Alexandria database"}, "values": {"plasma_frequency_eV": 7.01, "rms_fermi_velocity_1e5_m_per_s": 4.02, "resistivity_times_mean_free_path_1e-16_ohm_m2": 4.53}, "ground_state": {"method": "r²SCAN", "program": "dft", "energy_above_hull_meV_per_atom": 45, "magnetic_order": "none"}, "notes_on_the_results": {"notes": ["On their own k-mesh, these sums have 1.76 states per eV and atom at the Fermi level."]}, "run_times": {"this_property": ["r²SCAN single point with band energies, 3 runs (8 atoms, 7×7×7 k-mesh): from 9 s (bands at 35 k-points) to 16 s (bands at 165 k-points) on 4 vCPUs, summing to 39 s.", "r²SCAN single point with band energies, 20 runs (8 atoms, 7×7×7 k-mesh): from 7 s (bands at 413 k-points) to 16 s (bands at 320 k-points) on 16 vCPUs (AMD EPYC), summing to 3.9 min.", "BoltzTraP2, band interpolation and Boltzmann transport, 6 runs (8 atoms, 20 bands): from 17 s (72 irreducible k-points) to 2.0 min (2,600 irreducible k-points) on 4 vCPUs, summing to 4.0 min.", "BoltzTraP2, band interpolation and Boltzmann transport (8 atoms, 20 bands, 7,140 irreducible k-points): 9.8 min on 32 vCPUs (Intel Xeon).", "Together these used 6.6 vCPU-hours."]}}